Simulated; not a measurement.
{"fragment": "Cu(CF3C(O)CC(CF3)O)(vtms)", "formula": "CuSiC10H12O2F6", "abbreviations": {"vtms": "vinyltrimethylsilane, SiC5H12"}, "face": "θ-CuAl₂(001)", "about": "Part of a network of reactions for the thermal atomic layer deposition of CuAl2 on itself. The slab was cut from the crystal at rev-vdW-DF2's lattice (a = 6.044, c = 4.870 Å), and is 7.1 Å thick, with its lowest 55% of atoms held and Al outermost. In rev-vdW-DF2 it had the lowest surface energy of 29 endings of 9 low-index faces that aren't polar, each in its smallest cell, at chemical potentials midway between those of the film's equilibria with its two neighbouring solids. In rev-vdW-DF2's tests of this slab with Cl, CO and an adatom, a finer k-mesh than the energies' moved an energy of adsorption by up to 0.07 eV (5.8%), a wider cell (where the site was the same) by 0.02 eV (1.8%), and more held layers by 0.10 eV (8.0%), where the percentages are of those energies' mean size. The film is taken to be this form of the crystal, though it may grow in another, or be amorphous.", "method": "Plane-wave PAW DFT. rev-vdW-DF2 made the structures and vibrations, from starts that learned potentials proposed, and r²SCAN+rVV10, optB88-vdW and RPBE are single points on those structures. optB88-vdW is close kin to rev-vdW-DF2, so their agreement shows little, and RPBE has no dispersion, so it binds large fragments too weakly. A star marks what is adsorbed. Each fragment is alone in its cell on a clean face, where a film that grows is crowded and rough. Energies are electronic, with no zero-point energy unless they say so. The slab is Al80Cu30, with its lowest 60 atoms held, in a cell of 1.83 nm² by 27.5 Å, with a dipole correction. Its k-mesh is 2×2 shifted for structures and 3×3 for energies, which are extrapolated from a Gaussian smearing of 0.2 eV. Each energy had a search for lower electronic states. rev-vdW-DF2's also tested for a magnet, and the other methods have spin only where it found one. Free molecules and solids were relaxed in rev-vdW-DF2 too, in cells and meshes of their own, and each method has one cutoff for them and the slab. Atoms count as bonded within 1.22 times the sum of their covalent radii plus 0.1 Å, and hollows of different stacking aren't told apart. Wavenumbers are with the slab held still, so by the reduced mass the stretch of a bond to one of its atoms is too low, by up to about half where that atom is much the lighter.", "search": "The learned potential PET-MAD relaxed 112 starts, which were made by docking it at random sites. It then tried 96 changes to the lowest. Another learned potential relaxed 144 more starts. DFT relaxed 5 of the proposed structures. Its state came from none of those searches' starts, but from a second search or a saddle's descent.", "known_errors": ["Against 9 binding energies of H, O and small molecules on Ru, Rh and Ir, derived from measurements, the mean absolute error was 0.33 eV (29% of the mean size) in rev-vdW-DF2, 0.49 (43%) in r²SCAN+rVV10, 0.33 (29%) in optB88-vdW and 0.29 (25%) in RPBE. In rev-vdW-DF2, all of them were too strong. RPBE's error is mostly that of NH₃ and two alkanes, which it binds too weakly or not at all. In rev-vdW-DF2, 7 differences between them of over 0.2 eV (0.61 on average) were 25% off, and 100% had the right sign. So rev-vdW-DF2 missed our pass mark (0.2 eV and 25%, with differences under 50% off and 85% right in sign). Trends between faces are barely tested. No measured case had a halogen, a precursor or a large ligand, or was on Mo or a compound.", "In all 26 whole reactions that were checked against tabulated enthalpies (of metal halides, carbonyls and RuO₄), all four methods put the way from the gaseous precursor to the film too far uphill, by a mean 1.6 to 1.9 eV a molecule (47% to 57% of the mean size). Their spread doesn't show this error, and how it's shared among the steps is unknown.", "A random 75 early fragments were searched again, about three times as hard and from another seed. In rev-vdW-DF2 that found a state over 0.1 eV lower (3% of a mean formation energy) in 6 of them, by at most 0.8 eV. The larger ones among them had had about 50 to 65 starts on PET-MAD, where later ones have 112."], "first_starts_that_became_something_else_on_PET-MAD": {"Cu(CF2C(O)CC(CF3)O)(vtms)* + F*": 12, "Cu(vtms)* + CF2C(O)CC(CF3)O* + F*": 10, "Cu(vtms)* + CF3C(O)CC(CF3)O*": 6, "Cu(vtms)* + CF2C(O)CC(CF2)O* + 2 F*": 4, "others": 10}, "formation_energy_eV": {"reaction": "Cu(solid) + 10 CH4(g) + SiH4(g) + 2 H2O(g) + 6 HF(g) → Cu(CF3C(O)CC(CF3)O)(vtms)* + 21 H2(g)", "rev-vdW-DF2": 9.99, "r²SCAN+rVV10": 11.02, "optB88-vdW": 9.22, "RPBE": 14.54, "range": "5.32 eV, 48% of their mean size (1.80 eV without RPBE)", "signs": "agree"}, "in_rev-vdW-DF2": {"bonded": "Cu to 3 Al; C to 1 Al (×3); O to 1 Al; C to 2 Al; O to 2 Al", "bonds_to_the_slab_Å": {"Cu1–Al(s)": [2.37, 2.38, 2.51], "C2–Al(s)": [2.2], "C5–Al(s)": [2.06], "O20–Al(s)": [1.84], "C22–Al(s)": [2.01], "C23–Al(s)": [2.12, 2.48], "O24–Al(s)": [1.83, 1.95]}, "own_bonds_Å": {"Cu1–C2": 2.11, "C2–C5": 1.54, "C5–Si7": 1.9, "Si7–C8": 1.88, "Si7–C12": 1.89, "Si7–C16": 1.89, "Cu1–O20": 2.2, "O20–C21": 1.38, "C21–C22": 1.35, "C22–C23": 1.48, "C23–O24": 1.52, "C23–C25": 1.51, "C25–F26": 1.35, "C25–F27": 1.38, "C25–F28": 1.36, "C21–C29": 1.51, "C29–F30": 1.38, "C29–F31": 1.35, "C29–F32": 1.35}, "bader_charge_e": -4.87, "bader_charges_e": {"Cu1": -0.43, "C2": -0.54, "C5": -1.26, "Si7": 2.77, "C8": -0.7, "C12": -0.7, "C16": -0.69, "O20": -1.3, "C21": 0.52, "C22": -0.6, "C23": -0.13, "O24": -1.4, "C25": 1.7, "F26": -0.63, "F27": -0.65, "F28": -0.62, "C29": 1.7, "F30": -0.64, "F31": -0.63, "F32": -0.62}, "work_function_eV": {"clean": 4.06, "with_it": 4.54}, "largest_move_of_a_slab_atom_Å": 0.65, "poses_and_their_eV_above_it_on_the_structures_mesh": [["Cu to 3 Al; C to 1 Al (×3); O to 1 Al; C to 2 Al; O to 2 Al", 0.0], ["Cu to 4 Al and 1 Cu; C to 1 Al (×3); O to 1 Al (×2); C to 2 Al", 0.2], ["Cu to 3 Al; C to 1 Al (×2); O to 1 Al; C to 2 Al; O to 2 Al", 0.29], ["Cu to 4 Al and 1 Cu; C to 1 Al (×3); C to 2 Al; O to 1 Al", 0.54]], "structure_Å": "Cu1 0.00 0.00 1.75; C2 -0.06 -2.00 2.40; H3 0.02 -1.32 3.29; H4 -1.01 -2.55 2.58; C5 1.16 -2.94 2.33; H6 2.07 -2.30 2.33; Si7 1.34 -4.07 3.84; C8 3.18 -4.35 4.10; H9 3.64 -3.41 4.43; H10 3.69 -4.68 3.18; H11 3.37 -5.11 4.88; C12 0.38 -5.67 3.57; H13 0.42 -6.31 4.47; H14 0.78 -6.27 2.73; H15 -0.68 -5.46 3.36; C16 0.64 -3.22 5.37; H17 0.83 -3.84 6.26; H18 1.12 -2.25 5.54; H19 -0.44 -3.06 5.30; O20 2.12 0.55 2.02; C21 2.62 1.73 2.51; C22 2.33 2.91 1.93; C23 2.93 4.26 1.87; O24 1.83 5.05 1.18; C25 3.31 5.05 3.11; F26 4.47 4.61 3.63; F27 3.49 6.37 2.79; F28 2.38 5.03 4.10; C29 3.62 1.48 3.63; F30 4.91 1.66 3.18; F31 3.55 0.22 4.11; F32 3.46 2.32 4.67; Al(s) -0.99 1.37 0.09; Al(s) 1.93 0.41 0.20; Al(s) -0.54 -1.78 0.26; Al(s) 1.50 -3.88 0.52; Al(s) 1.16 3.41 0.37; Al(s) 4.37 4.11 0.33; Al(s) 2.19 6.44 0.04"}, "run_times": ["a search for a fragment's poses with the learned potential PET-MAD (142 atoms): 3,034 s on 16 vCPUs (AMD EPYC).", "relaxations with a learned potential, and not DFT (142 atoms): 38 s on one shared H100.", "rev-vdW-DF2 relaxation of a slab, 6 runs (110 to 142 atoms): 31 to 1,140 s each on 16 vCPUs (AMD EPYC, Intel Xeon).", "rev-vdW-DF2 single point on a slab, with a search for lower electronic states, 3 runs (110 to 142 atoms): 26 to 299 s each on 16 vCPUs (AMD EPYC).", "r²SCAN+rVV10 single point on a slab, with a search for lower electronic states, 2 runs (110 to 142 atoms): 165 to 247 s each on 16 vCPUs (AMD EPYC).", "optB88-vdW single point on a slab, with a search for lower electronic states, 2 runs (110 to 142 atoms): 61 to 136 s each on 16 vCPUs (AMD EPYC).", "RPBE single point on a slab, with a search for lower electronic states, 2 runs (110 to 142 atoms): 47 to 214 s each on 16 vCPUs (AMD EPYC, Intel Xeon).", "rev-vdW-DF2 force constants of an adsorbate by finite differences in the DFT code, 6 runs (142 atoms): 901 to 2,945 s each on 16 vCPUs (AMD EPYC, Intel Xeon)."]}